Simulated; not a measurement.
{"formula": "Co17Ni12", "space_group": "I-43m", "property": "magnetic ground state among collinear orders", "method": {"name": "r²SCAN", "program": "dft", "known_error": "On metals of V to Ni other than oxides and halides in our tests, it told rightly whether a magnet has a net moment or is an antiferromagnet in 82 of 96, made strong magnets' net moments 14% too large on average, and gave moments to 13 of 22 that have no magnetic order. Its competing phases and elements may have used any of our builds. Put on one zero, their energies agreed within 0.13 meV per atom in nine of ten, but about one magnetic run in fifty ended in another state."}, "notes": ["The moments are spins alone, and a site's is that within a sphere whose radius is about 0.4 of its atom's shortest bond.", "A label such as Co1 counts that element's sites, in the structure's order.", "Moments that are too large can reverse the polarisation's sign, as they do in iron.", "r²SCAN puts the magnetic metals Cr, Fe and Co too low in energy beside many of their compounds, so one that has been made can seem unstable, most of all where that element is among its competing phases.", "In our tests r²SCAN made most magnetic metals' net moments too large, a few by over half. A weak moment can be several times too large, and even a large one may not be real."], "caution": "Some of these results are doubtful; see the notes after them.", "structure": {"cell": {"a": 8.567}, "sites": [["Co", "2a", 0, 0, 0], ["Co", "8c", 0.174, 0.174, 0.174], ["Co", "24g", 0.0915, 0.0915, 0.7181], ["Ni", "24g", 0.1414, 0.1414, 0.4588]], "relaxed_in": "r²SCAN", "starting_structure": "a calculated one from the Open Quantum Materials Database"}, "values": {"magnetic_order": "ferromagnetic", "kind_of_order_is_decided_in_this_method": true, "net_moment_μB_per_formula_unit": 39.91, "magnetisation_T": 1.48, "site_moments_μB": {"Co1": 2.04, "Co2": 1.98, "Co3": 1.96, "Ni": 0.78}, "spin_polarisation_at_fermi_level_percent": -72, "list_of_orders": [{"order": "parallel spins", "energy_meV_per_magnetic_atom": 0}, {"order": "spins opposed in none of the Co3–Ni pairs at 2.42 Å, none of the Co2–Ni pairs at 2.47 Å and all of the Co1–Co2 pairs at 2.58 Å", "energy_meV_per_magnetic_atom": 32}, {"order": "spins opposed in all of the Co3–Ni pairs at 2.42 Å, none of the Co2–Ni pairs at 2.47 Å and none of the Co1–Co2 pairs at 2.58 Å (0.3 μB on Ni)", "energy_meV_per_magnetic_atom": 83}]}, "ground_state": {"method": "r²SCAN", "program": "dft", "energy_above_hull_meV_per_atom": 100}, "notes_on_the_results": {"notes": ["By their coarse meshes of k-points, the list's energies can be several meV off.", "The polarisation is averaged over about 0.1 eV, and is negative since it favours the minority spin.", "This is the lowest state found from 16 collinear starts. The list's distances and energies, per Co or Ni atom, are from rougher runs with fewer k-points, on the structure relaxed from parallel spins. The list leaves out further states, from +89 up."]}}